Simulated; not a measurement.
{"formula": "Sr2MgAg", "space_group": "P4/mmm", "property": "Bader charges", "method": {"name": "r²SCAN, with Bader's analysis of the density", "program": "our DFT code", "known_error": "In our tests on over 100 crystals, our DFT code's and VASP's mean charges of an element differed by 0.01 e in the median, and by about 0.3 e at most, in perchlorates, where our DFT code's match a calculation with all the electrons."}, "notes": ["A Bader charge is not an oxidation state: in a salt it's usually smaller, and in an alloy it also counts how the atoms share the space.", "Our own script averages the atoms' charges, and gives any maximum of the density on a bond between two like atoms of a non-metal or metalloid to those atoms.", "Electrons between the atoms, as in an electride, count as an atom's unless the density has a maximum there."], "structure": {"cell": {"a": 3.971, "c": 8.391}, "sites": [["Sr", "2g", 0, 0, 0.2723], ["Mg", "1c", 0.5, 0.5, 0], ["Ag", "1d", 0.5, 0.5, 0.5]], "relaxed_in": "r²SCAN", "starting_structure": "a calculated one from the Alexandria database"}, "values": {"mean_charges_e": {"Sr": 1.2, "Mg": -0.94, "Ag": -1.46}, "mean_basin_volumes_Å3": {"Sr": 23.6, "Mg": 44.0, "Ag": 41.2}}, "ground_state": {"method": "r²SCAN", "program": "our DFT code", "energy_above_hull_meV_per_atom": 64, "magnetic_order": "none"}, "run_times": {"this_property": ["Our DFT code, r²SCAN single point with Bader charges (4 atoms, 1,568 k-points): 19 s on 4 vCPUs (Intel Xeon)."]}}